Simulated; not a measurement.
{"formula": "TlSn2SbO8", "space_group": "Cmmm", "property": "spin–orbit splittings at the band edges", "method": {"name": "r²SCAN with spin–orbit coupling", "program": "dft", "known_error": "In our tests on 11 semiconductors with no atom heavier than tellurium, r²SCAN's split-off energies were typically 5% under the measured ones (in Carrier and Wei, arXiv:cond-mat/0403409), while its gaps are usually too narrow, and its spin splittings have had only one test against measurement (Sakano et al., arXiv:1205.3005)."}, "notes": ["The bands, and so the gap, were made self-consistent with spin–orbit coupling, with no atom moved.", "The crystal has an inversion, which with time reversal keeps every level twofold, so no band's spins are split.", "Coordinates of k are in the reciprocal axes of the conventional cell.", "The remaining notes are on the crystal's structure and ground state.", "The gap of an oxide of Zn, Cd, In or tetravalent Sn in r²SCAN is often half the real one."], "structure": {"cell": {"a": 6.75, "b": 6.786, "c": 6.541}, "sites": [["Tl", "2a", 0, 0, 0], ["Sn", "4l", 0, 0.5, 0.253], ["Sb", "2d", 0, 0, 0.5], ["O", "4i", 0, 0.3179, 0], ["O", "4j", 0, 0.2997, 0.5], ["O", "8o", 0.197, 0, 0.2774]], "relaxed_in": "r²SCAN", "starting_structure": "a calculated one from the Alexandria database"}, "values": {"r²SCAN_gap_without_the_coupling_eV": 0.88, "r²SCAN_gap_with_the_coupling_eV": 0.87, "valence_top_at": "near k = (0.02, 0.48, 0.5)", "conduction_bottom_at": "Γ", "valence_spin_splitting_meV": 0, "valence_spin_splitting_coefficient_α_eV_Å": 0, "conduction_spin_splitting_meV": 0, "conduction_spin_splitting_coefficient_α_eV_Å": 0}, "ground_state": {"method": "r²SCAN", "program": "dft", "energy_above_hull_meV_per_atom": 27, "magnetic_order": "none"}, "notes_on_the_results": {"notes": ["Without the coupling, neither edge is a threefold level that lies clear of the other bands, so no split-off energy is given."]}, "run_times": {"this_property": ["r²SCAN+SOC single point with band energies (12 atoms, 96 k-points, with a search for the band edges over many further k-points): 12 s on 16 vCPUs (Intel Xeon)."]}}